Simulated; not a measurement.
{"formula": "AlTaO4", "space_group": "Pbcn", "property": "doping limits", "method": {"name": "r²SCAN supercells of the charged native defects, at one k-point, corrected for their size, and set against HSE06's band edges", "program": "VASP 6.6.1, with our DFT code for the band edges and the permittivity, and pydefect 0.10.1 for the correction", "known_error": "Where two crystals' limits differed by 0.75 eV or more, the one with the lower value had reached the higher measured carrier density in 26 of 26 p-type pairs, mostly against three oxides, and 36 of 47 n-type ones, and in wide gaps the limits can be too hopeful by 0.7 eV or more."}, "notes": ["The limits are from vacancies of Al, Ta and O; interstitial Al, Ta and O; the antisites O on Al, O on Ta, Al on O, Ta on O, Ta on Al and Al on Ta. Net charges are in brackets, with any spin. With its electrons paired, each is taken at its usual charges, or, if it has none, at growing charges of both signs, up to one that is too great for it, and beyond 4 only as far as its ions' full charges lead. Unpaired electrons are tried where one of those states has a level for them. A listed state needn't be the defect's stable one anywhere in the gap, and at a high charge may include carriers that the host traps beside it. The supercell has 96 atoms, and its images lie 9.5 Å apart. There, at one mean-value k-point, away from Γ, VASP relaxed 89 defect structures with PBEsol, and then, with r²SCAN, each defect's best at each charge that it held. A relaxation stops, often at its first step in the second functional, once it is predicted to gain under 4 meV more in the first or 8 meV in the second, and that gain is counted. One that runs out of steps may have up to 50 meV left. The size correction (after Kumagai and Oba) uses a static permittivity of 17 to 46 by axis.", "A limit is the Fermi level at which the first of these native defects costs nothing, and says nothing of whether a dopant dissolves or is shallow.", "The remaining notes are on the crystal's structure and ground state.", "In a wide-gap oxide of Ti, V, Nb, Ta, Mo or W, the gap in r²SCAN is typically 0 to 15% below the measured edge of absorption, by our tests."], "caution": "Some of these results are doubtful; see the notes after them.", "structure": {"cell": {"a": 4.473, "b": 11.286, "c": 4.759}, "sites": [["Al", "4c", 0, 0.0651, 0.25], ["Ta", "4c", 0, 0.3319, 0.25], ["O", "8d", 0.2261, 0.1873, 0.081], ["O", "8d", 0.2329, 0.0573, 0.5771]], "relaxed_in": "r²SCAN", "starting_structure": "a measured one from the Crystallography Open Database"}, "values": {"host_band_gap_eV": 4.96, "p_type_limit_above_valence_band_eV": 1.65, "n_type_limit_below_conduction_band_eV": 0.23, "growth_for_these_limits": "the best for each doping", "are_only_lower_bounds": true}, "ground_state": {"method": "r²SCAN", "program": "our DFT code", "energy_above_hull_meV_per_atom": 0, "magnetic_order": "none"}, "notes_on_the_results": {"notes": ["Aligned by the mean electrostatic potential, HSE06's valence-band top lies 0.79 eV below r²SCAN's, and its conduction-band bottom 0.28 eV above r²SCAN's, whose gap is 3.88 eV with the supercell's settings. These values leave out spin–orbit coupling, which narrows the ground state's gap by 0.02 eV. HSE06 can make a gap this wide too narrow, and both limits too hopeful. In our tests the limits were up to 0.7 eV too hopeful in main-group oxides and nitrides, and the gaps fell shortest in salts, while those of titanates and a tantalate were about right. The chemical potentials are bounded by the crystal's competing phases, calculated in our DFT code with r²SCAN at 0 K, and by O₂ at 1000 K and 1 bar, with free energies from CODATA and the NIST-JANAF tables. Any lower form of its own formula is ignored.", "p-type limit: 1.65 eV, counted from the valence-band top into the gap. With the Fermi level there, Ta on Al (2+) costs nothing. This is in the growth that favours p-type doping most, with chemical potentials, counted from the elements at 0 K, of −6.62 eV for Al, −8.23 eV for Ta and −1.10 eV for O, in equilibrium with O₂ gas at 1000 K and 1 bar and solid Al₂O₃ from the Materials Project.", "In that growth, with the Fermi level at the valence-band top, the formation energies, in the order in which the donors would pin it, are −3.30 eV for Ta on Al (2+), −4.82 eV for interstitial Al (3+), −5.77 eV for Al on O (5+), −5.35 eV for interstitial Ta (5+), −2.02 eV for the O vacancy (2+), −4.91 eV for Ta on O (7+), −2.64 eV for Al on O (4+, spin 1/2), −2.14 eV for interstitial Ta (4+, spin 1/2), −2.93 eV for Ta on O (6+, spin 1/2), −0.44 eV for Ta on O (5+), 0.88 eV for Al on O (3+), 2.34 eV for Ta on O (4+, spin 1/2), 0.95 eV for Ta on Al (+, spin 1/2), 1.76 eV for the O vacancy (+, spin 1/2), 5.66 eV for Ta on O (3+), 5.24 eV for Al on O (2+, spin 1/2), 9.40 eV for Ta on O (2+, spin 1/2), 6.62 eV for O on Al (+), 10.55 eV for Al on O (+) and 13.38 eV for Ta on O (+, spin 1). For a lower form of Ta on O (7+) there is only a rough estimate from PBEsol, by which it would pin the Fermi level later. Ta on Al (2+) has 6 O at 1.93 to 2.01 Å, where Al had 6 O at 1.88 to 1.92 Å.", "n-type limit: 0.23 eV, counted from the conduction-band bottom into the gap. With the Fermi level there, the Al vacancy (3−) and Al on Ta (2−) cost nothing. By HSE06's edges that is too near the edge to tell whether n-type doping is hindered. This is in the growth that favours n-type doping most, with chemical potentials, counted from the elements at 0 K, of −1.69 eV for Al, 0.00 eV for Ta and −4.39 eV for O, in equilibrium with elemental Ta.", "In that growth, with the Fermi level at the conduction-band bottom, the formation energies, in the order in which the acceptors would pin it, are −0.69 eV for the Al vacancy (3−), −0.46 eV for Al on Ta (2−), 1.72 eV for the Ta vacancy (5−), 3.37 eV for O on Al (5−), 4.62 eV for the Ta vacancy (4−, spin 1/2), 5.07 eV for O on Al (4−, spin 1/2), 3.51 eV for interstitial O (2−), 9.27 eV for O on Ta (5−), 6.02 eV for O on Al (3−), 9.76 eV for O on Ta (4−, spin 1/2), 3.20 eV for Al on Ta (−, spin 1/2), 12.31 eV for O on Ta (3−), 8.86 eV for O on Al (2−, spin 1/2), 5.02 eV for Ta on O (−), 5.65 eV for interstitial O (−, spin 1/2), 14.92 eV for O on Ta (2−, spin 1/2), 12.15 eV for O on Al (−) and 18.62 eV for O on Ta (−). Around the Al vacancy (3−), its 6 nearest O (at first 1.88 to 1.92 Å away) move about 0.15 Å outwards.", "O on Al (3+), O on Al (2+) and O on Ta (+) are left out, since each doesn't hold that charge here, and takes electrons from the valence band or from distant atoms. O on Ta (7−), O on Ta (6−), Al on O (−), Ta on O (3−) and Ta on O (2−) are left out, since each doesn't hold that charge here, and gives electrons to the conduction band or to distant atoms. Whether a defect holds a charge was tested only in PBEsol or r²SCAN, so a state that is left out might be held with the Fermi level between r²SCAN's band edge and HSE06's. The n-type limit lies beyond r²SCAN's own band edge, so such a state could pin the Fermi level sooner. A hole or an electron in a wide orbital that is made of a band's own states is taken to move with that band's edge from r²SCAN to HSE06. The formation energies above include that change, which is 0.56 eV for Al on O (+).", "A self-trapped electron in the perfect crystal, which isn't counted here, costs nothing with the Fermi level 0.25 eV below the conduction-band bottom, so by this method it pins the Fermi level there first."]}, "run_times": {"this_property": ["Our DFT code, r²SCAN single point (24 atoms, 40 k-points): 12 s on 4 vCPUs (Intel Xeon Platinum 8259CL).", "Our DFT code, HSE06 single point with band energies (24 atoms, 30 k-points, bands at 3 k-points): 61 s on 16 vCPUs (AMD EPYC).", "Our DFT code, r²SCAN single point with band energies (24 atoms, 108 k-points, bands at 4 k-points): 14 s on 4 vCPUs (AMD EPYC).", "Our DFT code, r²SCAN DFPT Γ-point phonons, permittivity and Born charges with their ground state (24 atoms, 40 k-points, further k-points of its own for the field's response): 39 s on 16 vCPUs (AMD EPYC).", "pydefect, finite-size charge corrections, 129 runs: 2 to 4 s each on 4 vCPUs, summing to 6.0 min.", "Its runs, timed or not, include those on the perfect crystal, and any on an element, but not those behind its hull of competing phases."]}}